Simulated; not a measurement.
{"subject": "A step of wet etching: the Ga–Sb bond of GaCl₂(H₂O)–SbH₂, attacked in water by OH⁻, with 3 further water molecules", "context": "The cluster is a free molecule that stands for one site of GaSb, with no lattice to hold it. A metal starts with at most four neighbours here, fewer than it has in many solids, and so may react far more easily than its film. Its levels include its uptake of water, which is taken to be fast, so they aren't like for like with a nonmetal's. It can take up only the case's own few waters, which it shares with any second metal, so it may still have too few. The etchant is met in TMAH, KOH and ammonia baths. Clusters and etchants are crossed systematically, so this needn't be a workable etch, and one step's rate isn't a film's etch rate.", "cluster_smiles": "[OH2]->[Ga:1]([Cl])([Cl])[SbH2:2]", "etchant_smiles": "[OH-:3]", "numbered_atoms": "1 is the centre, 2 leaves it, and 3 or an atom like it attacks. Protons on N, O, S and halogens are free to move, so the names are of the starting forms.", "total_charge": -1, "method": {"search": "A learned potential (OrbMol-v2), with a correction for the solvent that we fitted to DFT, searched at random for the complexes, intermediates and saddles, with protons passing directly or by way of the other molecules. It kept only paths on which the named etchant breaks the named bond, though a water may bind the centre too, and which leave the cluster's other bonds whole. So an attack by another of the molecules, on another bond or on a capping group may be faster. Most of that search ran on a quicker network that we taught to copy the potential, which then refined the lowest. A second search tried more of the waters on each metal, and other ways of sharing them and their protons, at the minima and saddles of the likelier paths, and a third did so again at those that then seemed to decide the barrier. DFT converged those that seemed clearly lower, and ωB97M-V chose among them. B3LYP-D4 binds each of a metal's ligands about 10 kJ/mol more weakly than ωB97M-V. That, and its liking for H₃O⁺, were then allowed for in choosing those forms, the paths and the side wells. All structures are closed shells, so no path by way of radicals, or of the solid's own electrons and holes, was searched.", "structures_and_vibrations": "B3LYP-D4 in PySCF, in a C-PCM continuum of water with SMD's radii (but at least 2 Å for metals), then converged the lowest candidates, followed each saddle downhill to both its ends by relaxations in short steps, and gave the vibrations, by differences of its forces. Its basis is def2-SVP on H to F, and def2-TZVP on heavier atoms without the main groups' f functions, with diffuse functions on N, chalcogens and halogens. Every structure, vibration and energy here is from DFT or beyond. ", "energies": "Final energies are single points by PySCF, in the def2-TZVPD basis with density fitting, in SMD's continuum of water at 25 °C, with SMD18's radii for Br and I and at least 2 Å for each metal. Elements past Kr have def2's scalar-relativistic core potentials, and there is no other relativity, no spin–orbit coupling and no counterpoise correction. The second continuum is C-PCM, with 1.2 times the van der Waals radii (1.32 Å for H, and at least 2.4 Å for metals) and no surface tensions. The values in a vacuum are on the same structures. There most ions with two or more negative charges don't bind their last electrons, which only the basis holds in. CCSD(T) is a composite estimate of its basis limit in a vacuum, with ωB97M-V's solvation energy added: Hartree–Fock in quadruple zeta, MP2's correlation extrapolated from triple and quadruple zeta (both by PySCF), and Psi4's DLPNO-CCSD(T) less its local MP2 in triple zeta, with its normal cut-offs, but for a tight one on pairs and looser ones on triples. The bases are jun-cc-pV(n+d)Z for H, B to F and Al to Cl, cc-pwCVnZ for the d block, and aug-cc-pwCVnZ less its highest diffuse shell for the heavier p block, with core potentials from Cu on. The d block's outer cores and the heavier p block's d shells are correlated, and other cores are frozen. On 14 small reactions of ours, the local approximation was 0.014 eV (0.6% of their mean size) from canonical CCSD(T) on average, and at most 0.04 eV (3%), and bound every complex a little too weakly.", "charges_and_bond_orders": "Charges, Wiberg's bond orders (both in intrinsic atomic orbitals) and frontier levels are ωB97M-V's in SMD. Atoms are numbered by their lines in that point's own structure, and angles are in degrees.", "free_energies": "A free energy adds to each method's energy the zero-point and thermal terms of a rigid rotor and harmonic oscillator, with Grimme's free-rotor entropy for soft modes, at 1 mol/L. Each state is the lowest arrangement that was found for it, with no symmetry number or entropy of conformers, so values are for one bond. Changes of conformer and of hydrogen bonds, the moves of protons away from an intermediate's centre or within the reactants' and products' complexes, and a metal's uptake of water are all taken to be fast.", "barriers_and_rates": "The barrier is the largest rise in free energy along the path, from the separate reactants, their complex, or any intermediate that is reached before that rise's top. B3LYP-D4, with estimated thermal terms, judges which minima off the path are so reached. But where such a minimum seemed deep enough to raise the barrier, and its way in lay within about 30 kJ/mol of that top, ωB97M-V at 25 °C settles it for all methods. Every method's barrier is along the path that is lowest by ωB97M-V, which needn't be its own lowest. Rates are Eyring's, with no tunnelling or recrossing. The continuum is that of pure water at 25 °C at every temperature, which is a rough stand-in for a hot or concentrated bath, and its own entropy is counted in the energy. Bringing molecules together costs a gas's entropy here, so a barrier from the separate reactants probably grows too fast with temperature, by roughly 15 kJ/mol in 100 K, and these rates give no reliable activation energy."}, "known_errors": "These calculations missed their check against measurements, in every method. On 31 measured rates of molecules in water, ωB97M-V's barriers are 13 kJ/mol (17%) off on average, which is over a hundredfold in rate. It orders 49 of 53 clearly different pairs of molecules' rates rightly, but its differences are about as far off as the measured ones are large. Against 19 etch rates of Si, Ge and their compounds, each taken as one site's barrier, it's 27 kJ/mol (30%) off, and orders only 16 of 21 clear pairs rightly, so it doesn't predict selectivities. Its 22 activation energies are 30 kJ/mol (51%) too low on average. No molecule tested an oxidation, fluoride's attack on Si, or any bond of Si or Ge but Si–O, and nothing tested HfO₂, ZrO₂, a low-k film or any III–V compound but AlN. For metals, ωB97M-V's barriers are 15 kJ/mol (29%) too low on average for eight exchanges on dissolved Al and Ga. Against nine etch rates of metals' oxides they are 44 (54%) too low, and order only 8 of 14 clear pairs rightly. Water's own path also runs in such a bath, so a barrier above water's doesn't mean that this etchant slows the step. In our own tests, three new searches in place of the one, with an earlier and less thorough way of following them up, moved 102 barriers by 4 kJ/mol (6%) on average, 13 of them by over 10, and by at most 26. Converging and vibrating the structures again in a triple-zeta basis on every atom moved 21 smaller cases' barriers by 1.2 kJ/mol (1.4%) on average, and by at most 4. The forces leave out the grid's response. Adding it, on a finer grid, moved 34 structures' free energies by 0.3 kJ/mol on average (0.4% of a typical barrier), and by at most 3.", "separate_reactants": {"about": "The zero of every level is the cluster alone at 1 mol/L, and the etchant together with its waters at 1 mol/L, each in the continuum. Its metal has taken up no more water there, so the other levels include any that it then binds.", "cluster": {"centre": "Ga2", "centre's_charge": 0.66, "centre's_neighbours": [{"atoms": "Ga2–Sb5", "group": "SbH₂, which leaves", "length_ang": 2.623, "bond_order": 1.0, "charge": 0.21}, {"atoms": "Ga2–O1", "group": "OH₂", "length_ang": 2.065, "bond_order": 0.36, "charge": -0.68, "hydrogen_bonds_accepted": 0, "angle_from_the_leaving_atom": 108}, {"atoms": "Ga2–Cl3", "group": "Cl", "length_ang": 2.251, "bond_order": 0.79, "charge": -0.45, "hydrogen_bonds_accepted": 0, "angle_from_the_leaving_atom": 119}, {"atoms": "Ga2–Cl4", "group": "Cl", "length_ang": 2.245, "bond_order": 0.8, "charge": -0.45, "hydrogen_bonds_accepted": 0, "angle_from_the_leaving_atom": 121}], "highest_filled_eV": -8.748, "lowest_empty_eV": 0.422}, "etchant_with_its_waters": {"molecules": "OH⁻ + 3 H₂O", "highest_filled_eV": -9.85}}, "mechanism": "hydrolysis, in which the metal's uptake of water isn't counted as a step of its own", "lowest_path_found": [{"point": "the reactants' complex", "molecules": "GaSbH₃OCl₂⁻ + 4 H₂O", "free_energy_at_25_C_kJ_per_mol": {"ωB97M-V": -62.1, "PBE0-D3(BJ)": -61.9, "r²SCAN-D4": -62.2, "LC-ωPBE-D3(BJ)": -61.7, "ωB97M-V in C-PCM": -78.5}, "energy_without_thermal_terms_by_ωB97M-V_kJ_per_mol": -134.6, "centre": "Ga2", "centre's_charge": 0.66, "centre's_neighbours": [{"atoms": "Ga2–Sb5", "group": "SbH₂, which leaves", "length_ang": 2.63, "bond_order": 0.97, "charge": 0.13}, {"atoms": "Ga2–O1", "group": "OH", "length_ang": 1.892, "bond_order": 0.58, "charge": -0.86, "hydrogen_bonds_accepted": 2, "angle_from_the_leaving_atom": 111}, {"atoms": "Ga2–Cl3", "group": "Cl", "length_ang": 2.299, "bond_order": 0.71, "charge": -0.47, "hydrogen_bonds_accepted": 1, "angle_from_the_leaving_atom": 114}, {"atoms": "Ga2–Cl4", "group": "Cl", "length_ang": 2.278, "bond_order": 0.75, "charge": -0.48, "hydrogen_bonds_accepted": 0, "angle_from_the_leaving_atom": 118}]}, {"point": "saddle 1", "what": "Between the two ends of its descents, Ga2–O9 forms and Ga2–Sb5 breaks.", "unstable_mode_per_cm": "113i", "that_mode_mostly_changes": ["Ga2–Sb5"], "free_energy_at_25_C_kJ_per_mol": {"ωB97M-V": 36.9, "PBE0-D3(BJ)": 36.9, "r²SCAN-D4": 31.9, "LC-ωPBE-D3(BJ)": 42.1, "ωB97M-V in C-PCM": 9.7}, "energy_without_thermal_terms_by_ωB97M-V_kJ_per_mol": -35.5, "centre": "Ga2", "centre's_charge": 0.97, "centre's_neighbours": [{"atoms": "Ga2–Sb5", "group": "SbH₂, which leaves", "length_ang": 3.478, "bond_order": 0.28, "charge": -0.44}, {"atoms": "Ga2–O1", "group": "OH", "length_ang": 1.852, "bond_order": 0.66, "charge": -0.87, "hydrogen_bonds_accepted": 1, "angle_from_the_leaving_atom": 81}, {"atoms": "Ga2–Cl3", "group": "Cl", "length_ang": 2.272, "bond_order": 0.73, "charge": -0.46, "hydrogen_bonds_accepted": 1, "angle_from_the_leaving_atom": 170}, {"atoms": "Ga2–Cl4", "group": "Cl", "length_ang": 2.228, "bond_order": 0.81, "charge": -0.43, "hydrogen_bonds_accepted": 0, "angle_from_the_leaving_atom": 85}, {"atoms": "Ga2–O9", "group": "OH₂", "length_ang": 1.968, "bond_order": 0.43, "charge": -0.71, "hydrogen_bonds_accepted": 0, "angle_from_the_leaving_atom": 74}]}, {"point": "intermediate 1", "what": "an intermediate with the bond broken, and no new group other than water on the metal", "molecules": "GaH₃O₂Cl₂ + SbH₂⁻ + 3 H₂O", "free_energy_at_25_C_kJ_per_mol": {"ωB97M-V": 19.0, "PBE0-D3(BJ)": 19.4, "r²SCAN-D4": 11.6, "LC-ωPBE-D3(BJ)": 20.7, "ωB97M-V in C-PCM": -2.4}, "energy_without_thermal_terms_by_ωB97M-V_kJ_per_mol": -51.5, "centre": "Ga2", "centre's_charge": 1.07, "centre's_neighbours": [{"atoms": "Ga2–Sb5", "group": "SbH₂, which leaves", "length_ang": 4.543, "bond_order": 0, "charge": -0.51}, {"atoms": "Ga2–O1", "group": "OH", "length_ang": 1.85, "bond_order": 0.62, "charge": -0.85, "hydrogen_bonds_accepted": 2, "angle_from_the_leaving_atom": 98}, {"atoms": "Ga2–Cl3", "group": "Cl", "length_ang": 2.203, "bond_order": 0.85, "charge": -0.41, "hydrogen_bonds_accepted": 0, "angle_from_the_leaving_atom": 72}, {"atoms": "Ga2–Cl4", "group": "Cl", "length_ang": 2.209, "bond_order": 0.83, "charge": -0.42, "hydrogen_bonds_accepted": 0, "angle_from_the_leaving_atom": 143}, {"atoms": "Ga2–O7", "group": "OH₂", "length_ang": 1.923, "bond_order": 0.48, "charge": -0.72, "hydrogen_bonds_accepted": 0, "angle_from_the_leaving_atom": 44}]}, {"point": "saddle 2", "what": "Between the two ends of its descents, H16 moves from O7 to Sb5.", "unstable_mode_per_cm": "1271i", "that_mode_mostly_changes": ["O7–H16", "Sb5–H16"], "free_energy_at_25_C_kJ_per_mol": {"ωB97M-V": 27.2, "PBE0-D3(BJ)": 24.8, "r²SCAN-D4": 10.8, "LC-ωPBE-D3(BJ)": 27.0, "ωB97M-V in C-PCM": 3.4}, "energy_without_thermal_terms_by_ωB97M-V_kJ_per_mol": -35.0, "centre": "Ga2", "centre's_charge": 1.06, "centre's_neighbours": [{"atoms": "Ga2–Sb5", "group": "SbH₂, which leaves", "length_ang": 4.402, "bond_order": 0, "charge": -0.22}, {"atoms": "Ga2–O1", "group": "OH", "length_ang": 1.858, "bond_order": 0.61, "charge": -0.86, "hydrogen_bonds_accepted": 2, "angle_from_the_leaving_atom": 100}, {"atoms": "Ga2–Cl3", "group": "Cl", "length_ang": 2.215, "bond_order": 0.82, "charge": -0.43, "hydrogen_bonds_accepted": 0, "angle_from_the_leaving_atom": 73}, {"atoms": "Ga2–Cl4", "group": "Cl", "length_ang": 2.223, "bond_order": 0.81, "charge": -0.44, "hydrogen_bonds_accepted": 0, "angle_from_the_leaving_atom": 144}, {"atoms": "Ga2–O7", "group": "OH₂", "length_ang": 1.883, "bond_order": 0.55, "charge": -0.79, "hydrogen_bonds_accepted": 0, "angle_from_the_leaving_atom": 42}], "other_changing_bonds": [{"atoms": "Sb5–H16", "length_ang": 2.007, "bond_order": 0.56}, {"atoms": "O7–H16", "length_ang": 1.257, "bond_order": 0.38}]}, {"point": "the products' complex", "molecules": "GaH₂O₂Cl₂⁻ + SbH₃ + 3 H₂O", "free_energy_at_25_C_kJ_per_mol": {"ωB97M-V": -50.4, "PBE0-D3(BJ)": -38.1, "r²SCAN-D4": -49.1, "LC-ωPBE-D3(BJ)": -51.5, "ωB97M-V in C-PCM": -62.2}, "energy_without_thermal_terms_by_ωB97M-V_kJ_per_mol": -108.5, "centre": "Ga2", "centre's_charge": 1.05, "centre's_neighbours": [{"atoms": "Ga2–Sb5", "group": "SbH₃, which leaves", "length_ang": 4.364, "bond_order": 0, "charge": 0.34}, {"atoms": "Ga2–O1", "group": "OH", "length_ang": 1.851, "bond_order": 0.63, "charge": -0.89, "hydrogen_bonds_accepted": 1}, {"atoms": "Ga2–Cl3", "group": "Cl", "length_ang": 2.245, "bond_order": 0.76, "charge": -0.44, "hydrogen_bonds_accepted": 1}, {"atoms": "Ga2–Cl4", "group": "Cl", "length_ang": 2.232, "bond_order": 0.79, "charge": -0.45, "hydrogen_bonds_accepted": 0}, {"atoms": "Ga2–O6", "group": "OH", "length_ang": 1.849, "bond_order": 0.65, "charge": -0.89, "hydrogen_bonds_accepted": 1}]}], "barrier": {"at_25_C_kJ_per_mol": {"ωB97M-V": 99.0, "PBE0-D3(BJ)": 98.8, "r²SCAN-D4": 94.2, "LC-ωPBE-D3(BJ)": 103.8, "ωB97M-V in C-PCM": 88.2}, "range_over_the_methods_kJ_per_mol": 15.6, "that_range_as_percent_of_ωB97M-V's_barrier": 16, "by_ωB97M-V_it_runs": "from the reactants' complex to saddle 1", "its_parts_by_ωB97M-V_kJ_per_mol": {"energy_in_a_vacuum": 87.3, "the_continuum": 11.8, "zero_point_energy": -2.3, "thermal_enthalpy": -3.5, "minus_T_times_entropy": 5.7}, "the_same_rise_by_the_structures'_B3LYP-D4_kJ_per_mol": 116.4}, "rates": [{"celsius": 25, "barrier_by_ωB97M-V_kJ_per_mol": 99.0, "log10_of_the_rate_per_second_with_1_mol_per_L_of_etchant": {"ωB97M-V": -4.6, "PBE0-D3(BJ)": -4.5, "r²SCAN-D4": -3.7, "LC-ωPBE-D3(BJ)": -5.4, "ωB97M-V in C-PCM": -2.7}}, {"celsius": 80, "barrier_by_ωB97M-V_kJ_per_mol": 99.9, "log10_of_the_rate_per_second_with_1_mol_per_L_of_etchant": {"ωB97M-V": -1.9, "PBE0-D3(BJ)": -1.9, "r²SCAN-D4": -1.2, "LC-ωPBE-D3(BJ)": -2.6, "ωB97M-V in C-PCM": -0.3}}], "net_reaction": {"about": "That bond's reaction with the neutral reagent, between separate molecules in the continuum with no explicit water, each at 1 mol/L but for water, which is pure. Against eight measured equilibria, ωB97M-V's net reactions are 28 kJ/mol (109%) too favourable for the four in which HF replaces a borate's OH, and 6 (47%) off on average for the rest.", "smiles": "O + [OH2]->[Ga]([Cl])([Cl])[SbH2] >> [OH][Ga](<-[OH2])([Cl])[Cl] + [SbH3]", "free_energy_at_25_C_kJ_per_mol": {"ωB97M-V": 8.7, "PBE0-D3(BJ)": 20.4, "r²SCAN-D4": 7.2, "LC-ωPBE-D3(BJ)": 6.6, "CCSD(T)": 10.6, "ωB97M-V in C-PCM": 7.5}, "energy_without_thermal_terms_by_ωB97M-V_kJ_per_mol": 30.2}, "other_saddles_or_held_points": {"about": "These are the structures' own B3LYP-D4 energies, with no thermal terms, above the reactants' complex. None is on the paths above.", "list": [{"between": ["the products' complex", "an intermediate with the bond whole, and no new group other than water on the metal"], "is_a_saddle": true, "energy_kJ_per_mol": 158.3, "changing_bonds_ang": ["Ga–O 2.71"]}, {"between": ["the reactants' complex", "an intermediate with the bond whole, and no new group other than water on the metal"], "is_a_saddle": true, "energy_kJ_per_mol": 160.1, "changing_bonds_ang": ["O–H 1.84"]}, {"between": ["the reactants' complex", "the products' complex"], "is_a_saddle": true, "energy_kJ_per_mol": 176.2, "changing_bonds_ang": ["Ga–Sb 2.79", "Sb–H 1.94", "O–H 1.29", "O–H 1.02"]}]}, "starts_in_the_search": 28785, "series": ["GaCl₂(H₂O) bound to an element of group V, in which what changes is the group that leaves", "GaCl₂(H₂O)–SbH₂ with each etchant"], "structures_ang": {"the separate cluster": ["O -0.342 0.599 1.341", "Ga -0.370 -0.819 -0.159", "Cl 0.572 -2.568 0.899", "Cl -2.586 -1.185 -0.148", "Sb 0.808 0.188 -2.275", "H 0.518 1.045 1.445", "H -0.618 0.324 2.235", "H -0.066 1.654 -2.063", "H 2.084 0.763 -1.275"], "the reactants' complex": ["O -0.808 -0.905 -1.175", "Ga -1.619 0.712 -0.621", "Cl -3.423 0.065 0.651", "Cl -2.564 1.562 -2.511", "Sb 0.102 2.212 0.685", "O 2.782 -0.508 0.502", "O -1.177 -0.911 2.928", "O 0.450 -2.019 0.986", "O 1.676 -0.216 -2.000", "H -1.365 -1.442 -1.760", "H 2.648 0.330 0.973", "H 0.732 2.836 -0.790", "H -1.027 3.507 0.787", "H 1.602 0.723 -2.233", "H -0.556 -1.307 2.268", "H -1.910 -0.579 2.380", "H -0.044 -1.700 0.190", "H 1.306 -1.539 0.927", "H 0.748 -0.489 -1.772", "H 2.447 -0.333 -0.413"], "saddle 1": ["O 0.338 -0.939 -1.479", "Ga 0.064 0.892 -1.489", "Cl -2.206 0.972 -1.551", "Cl 0.658 2.060 -3.291", "Sb 3.467 0.858 -0.772", "O -0.693 -2.482 0.472", "O -2.552 -0.678 1.297", "O -0.859 1.176 2.273", "O 0.284 1.992 0.129", "H 1.300 -1.086 -1.469", "H -0.309 -1.935 -0.267", "H 3.298 -0.381 -1.966", "H 3.532 -0.341 0.476", "H -1.929 -1.404 1.033", "H -2.726 -0.214 0.458", "H -0.167 1.649 0.993", "H -1.495 0.460 1.990", "H -0.216 0.735 2.850", "H 1.261 1.940 0.270", "H -1.049 -3.274 0.043"], "intermediate 1": ["O -0.417 1.493 0.896", "Ga -0.248 -0.027 1.936", "Cl 1.499 -0.004 3.277", "Cl -2.105 -0.500 3.036", "Sb 3.234 -1.898 -0.301", "O -1.134 -0.765 -1.585", "O -0.029 -1.446 0.656", "O -2.754 1.212 -0.511", "O 0.932 1.112 -1.488", "H 0.519 1.336 -0.619", "H -0.301 2.314 1.398", "H 3.433 -0.233 -0.742", "H 2.905 -2.301 -1.952", "H -1.856 -0.160 -1.288", "H -0.515 -1.246 -0.227", "H 0.952 -1.613 0.385", "H -3.436 0.912 0.110", "H -1.967 1.413 0.055", "H 1.687 0.541 -1.249", "H -0.397 -0.142 -1.789"], "saddle 2": ["O -0.446 1.492 0.886", "Ga -0.235 -0.051 1.901", "Cl 1.550 0.048 3.209", "Cl -2.051 -0.452 3.118", "Sb 3.088 -1.969 -0.258", "O -1.105 -0.731 -1.691", "O 0.002 -1.463 0.678", "O -2.774 1.188 -0.516", "O 0.947 1.186 -1.465", "H 0.513 1.382 -0.598", "H -0.364 2.305 1.409", "H 3.364 -0.304 -0.641", "H 2.687 -2.299 -1.905", "H -1.831 -0.150 -1.367", "H -0.464 -1.273 -0.186", "H 1.191 -1.664 0.323", "H -3.438 0.841 0.098", "H -1.983 1.382 0.048", "H 1.711 0.631 -1.227", "H -0.361 -0.098 -1.816"], "the products' complex": ["O 0.266 1.289 -1.240", "Ga -0.010 -0.435 -1.852", "Cl 1.897 -1.265 -2.697", "Cl -1.550 -0.452 -3.467", "Sb -2.828 1.152 1.078", "O -0.474 -1.559 -0.459", "O 1.091 -0.928 1.700", "O 0.911 1.827 1.309", "O 3.445 -1.359 0.313", "H -1.386 -1.398 -0.170", "H -3.004 0.610 -0.541", "H -2.510 -0.446 1.625", "H -4.513 0.956 1.371", "H 0.677 1.674 0.354", "H 0.618 1.879 -1.923", "H 1.038 0.056 1.682", "H 0.090 2.156 1.707", "H 0.494 -1.201 0.958", "H 3.115 -1.346 -0.602", "H 2.630 -1.209 0.854"]}, "run_times": ["search by a learned potential (OrbMol-v2) plus a model of solvation, 7 runs (11 to 20 atoms): 147 to 1,393 s each on 16 vCPUs (AMD EPYC, Intel Xeon).", "convergence of saddles, with the descents to their ends, by B3LYP-D4 in C-PCM water, in PySCF, 5 runs (20 atoms): 462 to 1,308 s each on 8 vCPUs (AMD EPYC, Intel Xeon).", "relaxation of the lowest candidates by B3LYP-D4 in C-PCM water, in PySCF, 6 runs (20 atoms): 40 to 1,435 s each on 8 vCPUs (AMD EPYC, Intel Xeon).", "vibrations by B3LYP-D4 in C-PCM water, in PySCF, 5 runs (20 atoms): 451 to 1,013 s each on 16 vCPUs (AMD EPYC, Intel Xeon).", "def2-TZVPD single points in PySCF, in four functionals in SMD water, and in ωB97M-V also in C-PCM and a vacuum, 14 runs (3 to 20 atoms): 18 to 986 s each on 4 vCPUs (AMD EPYC, Intel Xeon).", "search by a learned potential (OrbMol-v2) plus a model of solvation, 4 runs (3 to 9 atoms): 10 to 188 s each on 4 vCPUs (AMD EPYC).", "relaxation of the lowest candidates by B3LYP-D4 in C-PCM water, in PySCF, 5 runs (3 to 11 atoms): 12 to 200 s each on 4 vCPUs (AMD EPYC).", "vibrations by B3LYP-D4 in C-PCM water, in PySCF, 5 runs (3 to 11 atoms): 7 to 282 s each on 4 vCPUs (AMD EPYC)."]}